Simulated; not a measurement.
{"formula": "V2Ga", "space_group": "Pnma", "property": "magnetic ground state among collinear orders", "method": {"name": "r²SCAN", "program": "dft", "known_error": "On metals of V to Ni other than oxides and halides in our tests, it told rightly whether a magnet has a net moment or is an antiferromagnet in 82 of 96, made strong magnets' net moments 14% too large on average, and gave moments to 13 of 22 that have no magnetic order. Its competing phases and elements may have used any of our builds. Put on one zero, their energies agreed within 0.13 meV per atom in nine of ten, but about one magnetic run in fifty ended in another state."}, "notes": ["The moments are spins alone, and a site's is that within a sphere whose radius is about 0.4 of its atom's shortest bond.", "A label such as V1 counts that element's sites, in the structure's order.", "The polarisation is averaged over about 0.1 eV.", "Moments that are too large can reverse the polarisation's sign, as they do in iron.", "In our tests r²SCAN made most magnetic metals' net moments too large, a few by over half. A weak moment can be several times too large, and even a large one may not be real."], "caution": "Some of these results are doubtful; see the notes after them.", "values": {"magnetic_order": "ferrimagnetic", "kind_of_order_is_decided_in_this_method": true, "net_moment_μB_per_formula_unit": 0.12, "magnetisation_T": 0.034, "site_moments_μB": {"V1": -1.14, "V2": 1.24}, "spin_polarisation_at_fermi_level_percent": 18, "list_of_orders": [{"order": "the ground state's order (spins opposed in none of the V1–V1 pairs at 2.62 Å, all of the V1–V2 pairs at 2.63 Å, all at 2.71 Å, none of the V2–V2 pairs at 3.27 Å and none at 5.86 Å)", "energy_meV_per_magnetic_atom": 0}, {"order": "spins opposed in half of the V1–V1 pairs at 2.62 Å, half of the V1–V2 pairs at 2.63 Å, half at 2.71 Å, all of the V2–V2 pairs at 3.27 Å and half at 5.86 Å (0.3 to 1.3 μB on V)", "energy_meV_per_magnetic_atom": 25}, {"order": "spins opposed in all of the V1–V1 pairs at 2.62 Å, all of the V1–V2 pairs at 2.63 Å, none at 2.71 Å, all of the V2–V2 pairs at 3.27 Å and all at 5.86 Å (0.5 to 1.0 μB on V)", "energy_meV_per_magnetic_atom": 31}]}, "structure": {"cell": {"a": 5.236, "b": 4.231, "c": 7.592}, "sites": [["V", "4c", 0.0181, 0.25, 0.2408], ["V", "4c", 0.1937, 0.25, 0.905], ["Ga", "4c", 0.2029, 0.25, 0.5755]], "relaxed_in": "r²SCAN", "starting_structure": "a calculated one from the Alexandria database"}, "ground_state": {"method": "r²SCAN", "program": "dft", "energy_above_hull_meV_per_atom": 31}, "notes_on_the_results": {"notes": ["By their coarse meshes of k-points, the list's energies can be several meV off.", "Spins are opposed in all of the V1–V2 pairs at 2.63 Å and in all at 2.71 Å.", "This is the lowest state found from 54 collinear starts. The list's distances and energies, per V, are from rougher runs with fewer k-points, on the structure relaxed from parallel spins. Some spins of a parallel start turned over by themselves, so there is no relaxed parallel state to compare with. The list leaves out further states, from +36 up."]}}